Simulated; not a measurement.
{"formula": "C32H34N4O10", "space_group": "P-1", "property": "band gap", "method": {"name": "HSE06, without phonons or spin–orbit coupling, but for the values that name the coupling", "program": "dft", "known_error": ""}, "notes": ["Coordinates of k are in the reciprocal axes of the conventional cell."], "values": {"band_gap_eV": 1.78, "gap_type": "indirect", "valence_top_at": "Γ", "conduction_bottom_at": "zone-boundary point k = (0.5, 0.5, 0)", "least_direct_gap_eV": 1.82, "least_direct_gap_at": "zone-boundary point k = (0.5, 0.5, 0)", "band_gap_with_spin_orbit_eV": 1.78}, "structure": {"cell": {"a": 6.19, "b": 8.468, "c": 14.82, "alpha": 81.41, "beta": 89.58, "gamma": 69.43}, "sites": [["C", "2i", 0.0177, 0.0457, 0.1023], ["C", "2i", 0.0877, 0.6816, 0.9981], ["C", "2i", 0.2131, 0.708, 0.7292], ["C", "2i", 0.2146, 0.5558, 0.7802], ["C", "2i", 0.2615, 0.5931, 0.5168], ["C", "2i", 0.2903, 0.3068, 0.6155], ["C", "2i", 0.33, 0.8413, 0.4091], ["C", "2i", 0.3828, 0.5772, 0.2469], ["C", "2i", 0.3835, 0.4232, 0.2954], ["C", "2i", 0.3766, 0.4237, 0.5543], ["C", "2i", 0.3878, 0.7932, 0.9371], ["C", "2i", 0.3934, 0.6661, 0.4614], ["C", "2i", 0.4173, 0.8819, 0.6341], ["C", "2i", 0.4145, 0.72, 0.6907], ["C", "2i", 0.415, 0.4113, 0.7926], ["C", "2i", 0.4596, 0.0028, 0.6931], ["H", "2i", 0.0518, 0.0473, 0.8611], ["H", "2i", 0.0992, 0.2834, 0.0034], ["H", "2i", 0.0745, 0.7075, 0.2767], ["H", "2i", 0.0535, 0.8174, 0.7174], ["H", "2i", 0.0576, 0.545, 0.8089], ["H", "2i", 0.084, 0.663, 0.5302], ["H", "2i", 0.1531, 0.6632, 0.0687], ["H", "2i", 0.1671, 0.5625, 0.9706], ["H", "2i", 0.2256, 0.4187, 0.3262], ["H", "2i", 0.2533, 0.9484, 0.595], ["H", "2i", 0.319, 0.0452, 0.7388], ["H", "2i", 0.3795, 0.0585, 0.2652], ["H", "2i", 0.4075, 0.91, 0.9029], ["H", "2i", 0.436, 0.8286, 0.1512], ["H", "2i", 0.4708, 0.7631, 1.0053], ["H", "2i", 0.4442, 0.1484, 0.414], ["H", "2i", 0.4724, 0.6893, 0.8983], ["O", "2i", 0.0936, 0.3355, 0.6402], ["O", "2i", 0.1507, 0.9614, 0.4058], ["O", "2i", 0.1956, 0.7236, 0.2374], ["O", "2i", 0.2274, 0.0197, 0.1044], ["O", "2i", 0.4087, 0.2625, 0.8384], ["N", "2i", 0.1448, 0.8171, 0.9438], ["N", "2i", 0.4731, 0.1547, 0.6371]], "relaxed_in": "r²SCAN+rVV10", "starting_structure": "a measured one from the Crystallography Open Database"}, "ground_state": {"method": "r²SCAN+rVV10", "program": "dft", "energy_above_hull_meV_per_atom": 179, "band_gap_eV": 1.05, "magnetic_order": "none"}, "notes_on_the_results": {"notes": ["Spin–orbit coupling doesn't change the gap in r²SCAN on this structure, and so is taken not to change HSE06's.", "The remaining notes are on the crystal's structure and ground state.", "Its volume ends 8% smaller than in the measured structure from which it began. The calculation leaves out thermal and zero-point expansion."]}, "run_times": {"this_property": ["HSE06 single point with band energies (80 atoms, 12 k-points, bands at 6 k-points): 54 s on 32 vCPUs (Intel Xeon).", "r²SCAN single point, 2 runs (80 atoms): 21 s (18 k-points) and 45 s (72 k-points) on 16 vCPUs (Intel Xeon).", "r²SCAN single point with band energies, 3 runs (80 atoms, 18 k-points): from 21 s (bands at 15 k-points) to 91 s (bands at 68 k-points) on 16 vCPUs (Intel Xeon), summing to 2.5 min.", "r²SCAN+SOC single point with band energies (80 atoms, 18 k-points, with a search for the band edges over many further k-points): 51 s on 16 vCPUs (Intel Xeon).", "Together these used 99 vCPU-minutes.", "Of these, the runs added for a study of the band edges with spin–orbit coupling (methods run: r²SCAN, r²SCAN+SOC) used 71 vCPU-minutes.", "A calculation may also rest on runs that weren't added for it."]}}